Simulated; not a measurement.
{"formula": "Mn2GaC", "space_group": "P6_3/mmc", "property": "magnetic moments under pressure", "method": {"name": "r²SCAN, from cells of slightly less and more volume with the shape and atoms relaxed, at 0 K", "program": "dft", "known_error": "In our tests of r²SCAN on three strongly magnetic metals, the net moment's fall with pressure was within 12% of the measured one in two of them, but three times too small in YFe₂, and in 29 crystals whose d ln m/d ln V was 1 or more, another meta-GGA found no magnetic order in half, and typically differed by a factor of two in the rest."}, "notes": ["r²SCAN can give V, Cr or Mn moments that are too large, or that the real metal lacks, and may then make it far too soft. In one test, on ten metals in which a third or more of the atoms were of those elements and had at least 1 μB, three bulk moduli were 24 to 43% below the measured ones, and the rest within 18%.", "The remaining notes are on the crystal's structure and ground state.", "r²SCAN can give a metal moments that are too large, or that the real one lacks, and can choose the wrong order."], "values": {"log_moment_slope_with_log_volume": 0.7, "hydrostatic_bulk_modulus_GPa": 164}, "structure": {"cell": {"a": 2.881, "c": 12.56}, "sites": [["Mn", "4f", "1/3", "2/3", 0.5855], ["Ga", "2c", "1/3", "2/3", 0.25], ["C", "2a", 0, 0, 0]], "relaxed_in": "r²SCAN", "starting_structure": "a calculated one, made by putting other elements into a structure from the Materials Project or the Crystallography Open Database and relaxing it with the learned potential PET-OMat"}, "ground_state": {"method": "r²SCAN", "program": "dft", "energy_above_hull_meV_per_atom": 0, "magnetic_order": "antiferromagnetic"}, "notes_on_the_results": {"notes": ["With 2% less and more volume (steps of 0.02 in ln V), and the shape and atoms relaxed, in the same magnetic order, the pressure changes by +3.46 and −3.08 GPa, which is a bulk modulus of 164 GPa. Each 1% of volume changes a by 0.36% and c by 0.27%.", "The integral of the spin density's size, which is 1.47 μB per atom, changes by −1.39% when squeezed and by +1.42% when stretched, so d ln m/d ln V is 0.70."]}, "run_times": {"this_property": ["r²SCAN relaxation in a fixed cell, 7 runs (8 atoms, 1,156 k-points, spin-polarised): from 11 s (1 step) to 18 s (3 steps) on 16 vCPUs (AMD EPYC), summing to 1.7 min."]}}